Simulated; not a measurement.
{"formula": "Ni2MnGe", "space_group": "P4/mmm", "property": "relaxed structure and formation energy", "method": {"name": "r²SCAN", "program": "dft", "known_error": "On magnetic metals in our tests, it missed measured formation enthalpies by 0.08 eV per atom and volumes by 2% on average. Its competing phases and elements may have used any of our builds. Put on one zero, their energies agreed within 0.13 meV per atom in nine of ten, but about one magnetic run in fifty ended in another state."}, "notes": ["A learned potential took the relaxation's first steps, and DFT finished it. No distortion of lower symmetry was looked for, except any that an order of spins or orbitals brings, so the crystal may be unstable against one.", "The hull is built from a list of measured and predicted phases of these elements, in the same method. Most of those were relaxed by a learned potential and then loosely by DFT, which in a few left the potential's cell as it was.", "In our tests the cohesive energies of 22 transition metals missed by 0.4 eV per atom on average, and a compound carries its elements' errors in proportion.", "The states at the Fermi level are averaged over about 0.1 eV.", "r²SCAN can give a metal moments that are too large, or that the real one lacks, and can choose the wrong order."], "caution": "Some of these results are doubtful; see the notes after them.", "structure": {"cell": {"a": 3.769, "c": 3.408}, "sites": [["Ni", "2e", 0, 0.5, 0.5], ["Mn", "1a", 0, 0, 0], ["Ge", "1c", 0.5, 0.5, 0]], "relaxed_in": "r²SCAN", "before_relaxation": {"source": "a calculated one from the Alexandria database", "space_group": "P4/mmm", "cell": {"a": 3.655, "c": 3.621}, "sites": [["Ni", "2e", 0, 0.5, 0.5], ["Mn", "1a", 0, 0, 0], ["Ge", "1c", 0.5, 0.5, 0]]}}, "values": {"formation_energy_eV_per_atom": -0.261, "energy_above_hull_meV_per_atom": 50, "cohesive_energy_eV_per_atom": 4.36, "band_gap_eV": 0.0, "states_at_fermi_level_per_eV_per_atom": 0.44, "unenhanced_sommerfeld_coefficient_mJ_per_K2_per_mol_of_atoms": 1.03, "density_g_per_cm3": 8.4, "volume_Å3_per_atom": 12.1, "magnetic_order": "antiferromagnetic", "kind_of_order_is_decided_in_this_method": false, "net_moment_μB_per_formula_unit": 0.0, "dimensions_of_bonding": 3, "is_polar": false, "nearest_neighbours_Å": {"Ni–Ge": 2.54, "Ni–Mn": 2.54}, "neighbours": {"Ni": "4 Mn at 2.54 Å, 4 Ge at 2.54 Å and 4 Ni at 2.67 Å [cuboctahedron]", "Mn": "8 Ni at 2.54 Å and 4 Ge at 2.67 Å [cuboctahedron]", "Ge": "8 Ni at 2.54 Å and 4 Mn at 2.67 Å [cuboctahedron]"}, "shortest_distances_of_other_pairs_Å": {"Mn–Mn": 3.41, "Ge–Ge": 3.41}, "lowest_mixture_of_other_formulas": [{"formula": "Mn6Ni16Ge7", "space_group": "Fm-3m", "share_of_atoms": 0.659, "formation_energy_eV_per_atom": -0.304, "structure_is_from": "the Materials Project"}, {"formula": "MnNiGe", "space_group": "P-62m", "share_of_atoms": 0.204, "formation_energy_eV_per_atom": -0.334, "structure_is_from": "our own calculations"}, {"formula": "Mn2Ni3Ge", "space_group": "P6_3/mmc", "share_of_atoms": 0.136, "formation_energy_eV_per_atom": -0.312, "structure_is_from": "our own calculations"}], "energy_above_that_mixture_meV_per_atom": 50}, "notes_on_the_results": {"notes": ["The formation energy is relative to ferromagnetic fcc Ni, antiferromagnetic δ-Mn (lower in r²SCAN than its usual form) and diamond Ge.", "Another structure of this formula, one from the Materials Project in space group Fm-3m, lies 26 meV per atom below the crystal. That structure has a formation energy of −0.287 eV per atom and 12.0 Å³ per atom, and is listed with 4 atoms in its primitive cell. On its own mesh of k-points, that structure's gap is zero in r²SCAN. The Materials Project or the COD lists a sample in that space group.", "The magnetic order is undecided, since the lowest states are too close to rank with confidence."]}, "run_times": {"relaxation_and_ground_state": ["The learned potential PET-OMat, first guess at the structure, which DFT may not use (4 atoms): 9 s on 4 vCPUs (AMD EPYC).", "r²SCAN single point, 10 runs (spin-polarised): from 6 s (4 atoms, 200 k-points) to 44 s (8 atoms, 512 k-points, light settings) on 4 vCPUs, summing to 2.5 min.", "r²SCAN single point, 4 runs (spin-polarised): from 10 s (16 atoms, 224 k-points, light settings) to 68 s (16 atoms, 1,280 k-points) on 16 vCPUs (AMD EPYC), summing to 2.1 min.", "r²SCAN relaxation (4 atoms, 768 k-points, spin-polarised, 7 steps): 21 s on 4 vCPUs (Intel Xeon).", "r²SCAN relaxation, 5 runs (spin-polarised): from 15 s (4 atoms, 4,312 k-points, 5 steps) to 50 s (8 atoms, 2,560 k-points, 5 steps) on 16 vCPUs (AMD EPYC), summing to 2.1 min.", "r²SCAN single point with band energies (16 atoms, 1,280 k-points, bands at 240 k-points, spin-polarised): 88 s on 16 vCPUs (Intel Xeon).", "Together these used 1.7 vCPU-hours."]}}